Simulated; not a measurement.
{"formula": "MgCd2F6", "space_group": "P4_2/mnm", "property": "refractive index and optical absorption", "method": {"name": "r²SCAN by independent particles, moved to HSE06's gap, without excitons, local fields, phonons or spin–orbit coupling", "program": "dft", "known_error": "In our tests on 54 crystals with direct gaps over 1.2 eV, it missed the refractive index measured below the gap by 3% on average, while Abbe numbers were about a quarter too high, and absorption near the edge was often only half the measured."}, "notes": ["The onsets rest on HSE06's gap, which is too narrow in such halides, and leave out excitons, which lower a real edge and so take back part of that error. In our tests on five, that gap lay from 1.5 eV under the measured edge of absorption to 0.3 above it.", "The remaining notes are on the crystal's structure and ground state.", "The gap of a halide in r²SCAN is typically 25 to 35% too narrow, by our tests."], "values": {"refractive_index_at_long_wavelengths": 1.48, "electronic_permittivity": 2.2, "refractive_index_at_589_nm": 1.49, "refractive_index_at_589_nm_by_polarisation": {"across c": 1.48, "along c": 1.51}, "birefringence_at_long_wavelengths": 0.024, "birefringence_at_589_nm": 0.025, "abbe_number": 75, "onset_of_direct_absorption_at_1_per_μm_eV": 6.68, "onset_above_band_gap_eV": 0.77, "onset_of_direct_absorption_at_10_per_μm_eV": 7.25, "direct_absorption_at_589_nm_per_μm": 0, "efficiency_of_an_ideal_solar_cell_0.5_μm_thick_by_direct_absorption_percent": 0.0}, "structure": {"cell": {"a": 4.955, "c": 10.026}, "sites": [["Mg", "2a", 0, 0, 0], ["Cd", "4e", 0, 0, 0.3342], ["F", "4f", 0.2851, 0.2851, 0], ["F", "8j", 0.314, 0.314, 0.3484]], "relaxed_in": "r²SCAN", "starting_structure": "a calculated one from the Alexandria database"}, "ground_state": {"method": "r²SCAN", "program": "dft", "energy_above_hull_meV_per_atom": 42, "magnetic_order": "none"}, "notes_on_the_results": {"notes": ["Every transition is moved up by 1.43 eV, which makes the least direct gap 6.22 eV, as in HSE06. The band gap in HSE06 is 5.91 eV, and without phonons nothing is absorbed between the two.", "The transition across r²SCAN's least direct gap, at Γ, is forbidden or nearly so: its Kane energy 2|p|²/m is under 0.01 eV. The first transition at that point whose mean Kane energy is 1 eV or more lies 0.56 eV higher.", "Direct absorption that is under 1 per μm, but can still matter in a thick piece, begins at the least direct gap of 6.22 eV.", "The polarisations' onsets lie close together: their spread, from where one reaches 1 per μm to where all do, is 0.06 eV.", "Up to 13 eV, the mean ε₂, smoothed by 0.1 eV, has peaks of 1.1 at 9.6 eV and 1.3 at 12.2 eV."]}, "run_times": {"this_property": ["HSE06 single point with band energies (18 atoms, 32 k-points, bands at 2 k-points): 23 s on 16 vCPUs (Intel Xeon).", "r²SCAN single point with independent-particle optics (18 atoms, 64 k-points, 146 bands, k·p interpolation between the k-points): 78 s on 4 vCPUs (Intel Xeon).", "r²SCAN single point with independent-particle optics (18 atoms, 64 k-points, 1 k-point for the optics, 34 empty bands): 19 s on 4 vCPUs (Intel Xeon).", "Together these used 13 vCPU-minutes."]}}